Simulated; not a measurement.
{"formula": "Ba2MnO3", "space_group": "C2/c", "property": "lattice thermal conductivity", "of": {"temperature_K": 300}, "method": {"name": "the phonons' Boltzmann equation with three-phonon, four-phonon and isotope scattering but none by spins, and wave-like tunnelling between branches, on forces from r²SCAN+U", "program": "The DFT code, phono3py 4.13 and FourPhonon 1.3, with our own scripts for the force constants", "known_error": "In our test of r²SCAN near 300 K on 44 crystals that are bonded in three dimensions, it lay typically 13% above single crystals' measured values and 50% above polycrystals', and one in ten was off by a factor of 2. None of those was a metal or a magnet, or held hydrogen."}, "notes": ["The conductivity is a mean over directions, for the perfect lattice as it is at 0 K, whether or not that survives to this temperature.", "The force constants were fitted to the forces in 70 randomly displaced supercells, with Born charges found by perturbation theory with PBEsol+U, on the crystal as relaxed in that, with a U of 3.9 eV on Mn.", "The forces are those of the antiferromagnetic state that was calculated, at 0 K. Heat that the spins carry is left out, and so is their scattering of phonons. That scattering would lower the lattice's part, above all where the spins are disordered. In our test at 300 K, MnF₂, MnO and MnTe, and NiO and Fe₂O₃ with a U, came out at 0.7 to 1.4 times their measured conductivities, but Cr₂O₃ at 3.4 times.", "The strongest bonds set the cubic forces' share, which says little of a loosely held atom.", "The carriers' medians are weighted by the heat that each mode carries, and that of the free path needn't be the product of the other two. These medians follow whichever modes still carry the heat, so more scattering can raise them.", "Branches are counted from the lowest at each wavevector.", "The phonons' mesh has 270 wavevectors, and a listed mode's share of the heat is that of all its equivalent wavevectors together. The modes nearest Γ also stand for the longer waves that the mesh misses, so their shares, and those of the lowest frequencies, depend on the mesh.", "Tunnelling between branches is in the conductivity, and is left out of the shares of the heat and of the medians.", "An element's sites are numbered in the order in which the structure lists them.", "The heat capacity and the diffusivity too are the vibrations' alone.", "Wavevectors q are in the reciprocal axes of the conventional cell.", "The remaining notes are on the crystal's structure and ground state.", "A measured crystal that otherwise matches it is reported with a distortion to a lower symmetry, which the calculated one lacks.", "In our tests on oxides of divalent Mn or Ni, the gap in r²SCAN with a U was mostly too narrow, by up to 1.8 eV.", "r²SCAN+U can choose the wrong magnetic order, or give one to a crystal that really has none."], "structure": {"cell": {"a": 5.825, "b": 11.6, "c": 12.696, "beta": 93.76}, "sites": [["Ba", "8f", 0.2292, 0.2056, 0.3498], ["Ba", "8f", 0.2353, 0.1052, 0.9262], ["Mn", "8f", 0.2156, 0.4967, 0.8323], ["O", "4e", 0, 0.005, 0.25], ["O", "4e", 0, 0.3929, 0.25], ["O", "8f", 0.1842, 0.3268, 0.8683], ["O", "8f", 0.2276, 0.0979, 0.5357]], "relaxed_in": "r²SCAN+U (U = 1.7 eV on Mn)", "starting_structure": "a measured one from the Crystallography Open Database"}, "values": {"conductivity_W_per_m_K": 1.9, "conductivity_by_axis_W_per_m_K": {"a": 1.7, "b": 1.9, "c": 2.1}, "isotopically_pure_conductivity_W_per_m_K": 1.9, "conductivity_in_100_nm_grains_W_per_m_K": 1.5, "conductivity_by_axis_within_one_100_nm_grain_W_per_m_K": {"a": 1.3, "b": 1.5, "c": 1.7}, "frequency_below_which_heat_is_carried_in_100_nm_grains_cm-1": {"50%": 49, "90%": 189}, "percent_of_heat_by_the_lowest_three_branches_in_100_nm_grains": 56, "lattice_thermal_diffusivity_mm2_per_s": 0.93, "isochoric_heat_capacity_MJ_per_m3_K": 2.07, "heat_carriers": {"median_free_path_nm": 31, "median_speed_km_per_s": 2.3, "median_lifetime_ps": 8.7, "percent_of_heat_capacity_that_carries_half_the_heat": 0.47}, "frequency_below_which_heat_is_carried_cm-1": {"50%": 41, "90%": 126}, "percent_of_heat_by_frequency_cm-1": {"0 to 50": 63, "50 to 100": 23, "100 to 150": 5, "150 to 200": 2, "200 to 250": 2, "250 to 300": 1, "over 300": 4}, "percent_of_heat_by_branch": {"1": 20, "2": 26, "3": 18, "4": 4, "5": 11, "6": 1, "7 to 72": 19}, "modes_that_carry_the_most_heat": [{"branch": 3, "at": "q = (0, 1/5, 0)", "equivalent_wavevectors": 2, "frequency_cm-1": 29, "speed_km_per_s": 5.0, "lifetime_ps": 28, "percent_of_heat": 4.4}, {"branch": 3, "at": "q = (1/9, 1/5, 0)", "equivalent_wavevectors": 4, "frequency_cm-1": 37, "speed_km_per_s": 4.2, "lifetime_ps": 14, "percent_of_heat": 3.4}, {"branch": 3, "at": "q = (1/9, 0, 0)", "equivalent_wavevectors": 2, "frequency_cm-1": 24, "speed_km_per_s": 3.8, "lifetime_ps": 30, "percent_of_heat": 3.3}, {"branch": 2, "at": "q = (1/9, 0, 0)", "equivalent_wavevectors": 2, "frequency_cm-1": 17, "speed_km_per_s": 2.8, "lifetime_ps": 52, "percent_of_heat": 3.1}, {"branch": 5, "at": "q = (0, 1/5, 1/3)", "equivalent_wavevectors": 4, "frequency_cm-1": 51, "speed_km_per_s": 4.5, "lifetime_ps": 7.7, "percent_of_heat": 2.7}, {"branch": 2, "at": "q = (0, 1/5, 1/3)", "equivalent_wavevectors": 4, "frequency_cm-1": 28, "speed_km_per_s": 2.6, "lifetime_ps": 20, "percent_of_heat": 2.2}, {"branch": 2, "at": "q = (1/9, 1/5, 0)", "equivalent_wavevectors": 4, "frequency_cm-1": 23, "speed_km_per_s": 2.6, "lifetime_ps": 25, "percent_of_heat": 2.2}, {"branch": 1, "at": "q = (1/9, 1/5, 0)", "equivalent_wavevectors": 4, "frequency_cm-1": 20, "speed_km_per_s": 2.2, "lifetime_ps": 33, "percent_of_heat": 2.1}], "heat_capacity_weighted_anharmonic_linewidth_percent_of_frequency": 3.9, "cubic_forces_at_classical_thermal_displacements_percent_of_harmonic": 20, "four_phonon_percent_of_heat_carrying_phonons_scattering": 7, "tunnelling_percent_of_conductivity": 19}, "ground_state": {"method": "r²SCAN+U", "program": "dft", "energy_above_hull_meV_per_atom": 0, "magnetic_order": "antiferromagnetic"}, "notes_on_the_results": {"notes": ["The conductivity would be 6% higher without four-phonon scattering, and unchanged in the relaxation-time approximation.", "Our own correction for the longest sound waves, which phono3py's mesh samples poorly, gives 14% of the conductivity.", "The grains' walls are taken to scatter every phonon. The conductivity in grains includes 0.37 W/(m K) of tunnelling, which was calculated again with the walls' scattering added to the modes' widths. The values by axis within one grain include tunnelling.", "Tunnelling isn't calculated again for the mean values without four-phonon scattering and with one isotope of each element, but is held at 0.37 W/(m K).", "By the fitted force constants, the lowest optical mode at Γ is 56 cm⁻¹, moving the atoms mostly along a, with 77% of its kinetic energy on Ba (42% on Ba1 and 35% on Ba2) and 15% on Mn; and the lowest mode of the waves that double the cell, at q = (0, 0, 1/2), is 34 cm⁻¹, with 77% of its kinetic energy on Ba (39% on Ba1 and 38% on Ba2), 13% on Mn and 10% on O. Under 40 cm⁻¹ the fit can be off by tens of cm⁻¹, and can hide a weak instability. A mode can be low because its atoms are heavy, so these shares needn't show which atom is held most loosely.", "A separate calculation of its harmonic spectrum, by frozen waves, found no imaginary mode at its own wavevectors.", "The remaining notes are on the crystal's structure and ground state.", "The crystal's relaxation began in space group Cc with 24 atoms in the primitive cell, and ended within 0.03 Å of the higher symmetry of space group C2/c."]}, "run_times": {"this_property": ["Drawing of randomly displaced supercells: 2 s on 4 vCPUs (AMD EPYC).", "r²SCAN+U single point, 74 runs (spin-polarised): from 13 s (72 atoms, 2 k-points) to 95 s (120 atoms, 6 k-points) on 16 vCPUs (AMD EPYC), summing to 41 min.", "PBEsol+U single point (24 atoms, 24 k-points, spin-polarised): 28 s on 4 vCPUs (AMD EPYC).", "PBEsol+U single point (24 atoms, 120 k-points, spin-polarised): 40 s on 16 vCPUs (AMD EPYC).", "PBEsol+U relaxation (24 atoms, 24 k-points, spin-polarised, 6 steps): 28 s on 16 vCPUs (AMD EPYC).", "PBEsol+U single point with band energies, 3 runs (24 atoms, 120 k-points, spin-polarised): from 39 s (bands at 22 k-points) to 85 s (bands at 80 k-points) on 16 vCPUs (AMD EPYC), summing to 2.8 min.", "PBEsol+U DFPT permittivity and Born charges with their ground state (24 atoms, 40 k-points, further k-points of its own for the field's response, spin-polarised): 89 s on 16 vCPUs (AMD EPYC).", "phono3py and FourPhonon, phonon Boltzmann transport with three-phonon scattering and randomly sampled four-phonon processes, after a fit of force constants to given forces (24 atoms, 270 three-phonon q-points): 9.0 min on 16 vCPUs (AMD EPYC).", "Together these used 15 vCPU-hours."]}}